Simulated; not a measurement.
{"formula": "NaCuTiS3", "space_group": "Pnma", "property": "point defect", "of": {"defect": "Mg on Na's site"}, "method": {"name": "HSE06 supercell at one k-point, with the atoms held where r²SCAN left them after a search in PBEsol, and corrected for its size", "program": "VASP 6.6.1, with our DFT code for the band gap and the permittivities, our DFT code for the step to the valence-band top, and pydefect 0.10.1 for the correction", "known_error": "Twenty donors' levels were 0.13 eV from measured ones on average, but the eight deeper than 0.1 eV were 0.3 off and the worst 1.2. Any check of this hybrid's levels against measurement, here or in the notes, used r²SCAN's step from the supercell's highest filled level to the valence-band top. None was repeated with the hybrid's own step, which is used here. That step is calculated in our DFT code, and is taken to be the same in VASP."}, "notes": ["Only the nearest neighbours are listed, so longer bonds may be left out.", "The remaining notes are on the crystal's structure and ground state.", "r²SCAN puts Cu's and Ag's filled d levels too high, so such a compound's gap is typically 0.6 to 1.1 eV too narrow, and can close."], "caution": "Some of these results are doubtful; see the notes after them.", "values": {"host_band_gap_eV": 0.96, "stable_charges": [1, 0], "further_charges_may_be_stable": true, "transition_levels": [{"charges": "+1/0", "above_valence_band_eV": null, "below_conduction_band_eV": null}]}, "structure": {"cell": {"a": 12.886, "b": 3.572, "c": 9.587}, "sites": [["Na", "4c", 0.234, 0.25, 0.0421], ["Cu", "4c", 0.4885, 0.25, 0.5947], ["Ti", "4c", 0.0116, 0.25, 0.3258], ["S", "4c", 0.0948, 0.25, 0.5653], ["S", "4c", 0.3665, 0.25, 0.761], ["S", "4c", 0.401, 0.25, 0.3728]], "relaxed_in": "r²SCAN", "starting_structure": "a calculated one from the Materials Project"}, "ground_state": {"method": "r²SCAN", "program": "our DFT code", "energy_above_hull_meV_per_atom": 0, "magnetic_order": "none"}, "notes_on_the_results": {"notes": ["Charges from +1 to −1 were calculated, in a supercell of 72 atoms whose images lie 9.6 Å apart. There, at one mean-value k-point, away from Γ, VASP relaxed eleven defect structures with PBEsol, and then, with r²SCAN, the best at each charge that the defect held. A relaxation stops, often at its first step in the second functional, once it is predicted to gain under 4 meV more in the first or 8 meV in the second, and that gain is counted. One that runs out of steps may have up to 50 meV left. The size correction (after Kumagai and Oba) uses a static permittivity of 10 to 74 by axis, from our DFT code's perturbation theory with r²SCAN. That functional gives this crystal a direct gap of only 0.29 eV, so the permittivity is a rough one, from a coarse k-mesh that avoids the points of high symmetry.", "VASP then ran HSE06 on two of the defect's structures and on the perfect cell, with the atoms held. Those are the states that were stable in r²SCAN or might become so, and the hybrid hasn't tested any other charge. The valence-band top is the perfect cell's highest level, moved by HSE06's own step from its k-point to the true top, and the gap of 1.0 eV is HSE06's by our DFT code. The step from the perfect cell's highest filled level to the valence-band top is 0.25 eV, by two HSE06 runs in our DFT code on r²SCAN's structures: the perfect supercell at its one k-point, and the crystal's own cell on a k-mesh. Having only one k-point shifts that level, usually downwards through the exact exchange, and counting the step from it cancels that error.", "A carrier is widely spread in the hybrid. In so small a cell its exchange with itself and the size correction then make its level too deep, so that isn't settled.", "As the Fermi level rises through the gap, the defect's charge goes from +1 to 0. (+1/0) isn't settled, and came out 0.88 eV above the valence-band top and 0.08 eV below the conduction-band bottom. No negative state was found to be stable in the gap.", "Counting from the valence-band top, the study from r²SCAN's energies, in the same gap, has (+1/0) not settled.", "At a charge of +1, it has 5 S at 2.53 to 2.59 Å, where Na had 7 S at 2.85 to 3.19 Å and 3 Cu at 3.42 Å (of which 3 Cu are now 3.87 to 4.54 Å away and 3 S are now 4.12 to 4.16 Å away), and lies 1.4 Å off the site. At a charge of 0, with one unpaired electron and 73% of the atoms' spin on three Ti, it has 5 S at 2.55 to 2.58 Å, where Na had 7 S at 2.85 to 3.19 Å and 3 Cu at 3.42 Å (of which 3 Cu are now 3.88 to 4.55 Å away and 3 S are now 4.07 to 4.16 Å away), and lies 1.4 Å off the site.", "At a charge of 0 a carrier has a wide orbital, which in so small a cell gains up to 0.10 eV too much by exchange with itself, so it may be bound that much less.", "Not every starting structure settled in the search for a distortion that traps an electron at a charge of +1, so a lower state at a charge of 0 may have been missed. At a charge of −1 the extra electrons spread widely from each of the search's usual starting structures that settled in PBEsol, whose conduction band lies too low. So four distorted starting structures were relaxed again at a k-point where that band lies 0.28 eV higher. None gave a settled structure with those electrons localised in the gap. A DX centre isn't ruled out."]}, "run_times": {"this_property": ["Our DFT code, r²SCAN single point (24 atoms, 20 k-points): 12 s on 4 vCPUs (AMD EPYC).", "Our DFT code, HSE06 single point with band energies, 2 runs (24 atoms, 48 k-points): 2.6 min (bands at 1 k-point) and 3.3 min (bands at 5 k-points) on 32 vCPUs (AMD EPYC).", "Our DFT code, HSE06 single point (24 atoms, 48 k-points): 2.5 min on 32 vCPUs (AMD EPYC).", "Our DFT code, r²SCAN single point with band energies (24 atoms, 48 k-points, bands at 4 k-points): 13 s on 4 vCPUs (AMD EPYC).", "Our DFT code, r²SCAN DFPT permittivity and Born charges with their ground state (24 atoms, 24 k-points): 6.5 min on 16 vCPUs (AMD EPYC).", "Our DFT code, r²SCAN DFPT Γ-point phonons with their ground state (24 atoms, 24 k-points): 51 min on 16 vCPUs (AMD EPYC).", "pydefect, finite-size charge corrections, 16 runs: 2 to 4 s each on 4 vCPUs, summing to 49 s.", "Our DFT code, HSE06 single point of the perfect supercell for the step to the valence-band top (72 atoms, 1 k-point): 56 s on 16 vCPUs (Intel Xeon).", "Our DFT code, HSE06 single point with band edges for the step to the valence-band top (24 atoms, 42 k-points): 1.8 min on 16 vCPUs (Intel Xeon).", "Its runs, timed or not, include those on the perfect crystal, and the semilocal search for the defect's structures."]}}